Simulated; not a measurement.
{"formula": "Ta3RuN", "space_group": "Cmcm", "property": "relaxed structure and formation energy", "method": {"name": "r²SCAN", "program": "dft", "known_error": "On compounds other than oxides and halides in our tests, it missed measured formation enthalpies by 0.06 eV per atom and volumes by 1.6% on average. Its competing phases and elements may have used any of our builds. Put on one zero, their energies agreed within 0.13 meV per atom in nine of ten, but about one magnetic run in fifty ended in another state."}, "notes": ["A learned potential took the relaxation's first steps, and DFT finished it. No distortion of lower symmetry was looked for, except any that an order of spins or orbitals brings, so the crystal may be unstable against one.", "The values with spin–orbit coupling rest on a further run, with no atom moved. All the others leave it out.", "The hull is built from a list of measured and predicted phases of these elements, in the same method. Most of those were relaxed by a learned potential and then loosely by DFT, which in a few left the potential's cell as it was.", "In our tests the cohesive energies of 22 transition metals missed by 0.4 eV per atom on average, and a compound carries its elements' errors in proportion.", "The states at the Fermi level are averaged over about 0.1 eV.", "A label such as Ta1 counts that element's sites, in the structure's order.", "The formation energy is relative to bcc Ta, hcp Ru and N₂ molecules.", "Our list of phases has no other structure of this formula, so none was compared."], "caution": "Some of these results are doubtful; see the notes after them.", "structure": {"cell": {"a": 3.077, "b": 11.025, "c": 8.52}, "sites": [["Ta", "4c", 0, 0.0426, 0.25], ["Ta", "8f", 0, 0.3682, 0.0487], ["Ru", "4c", 0, 0.746, 0.25], ["N", "4a", 0, 0, 0]], "relaxed_in": "r²SCAN", "before_relaxation": {"source": "a calculated one from the Alexandria database", "space_group": "Cmcm", "cell": {"a": 3.094, "b": 11.1, "c": 8.573}, "sites": [["Ta", "4c", 0, 0.0413, 0.25], ["Ta", "8f", 0, 0.3684, 0.0473], ["Ru", "4c", 0, 0.746, 0.25], ["N", "4a", 0, 0, 0]]}}, "values": {"formation_energy_eV_per_atom": -0.713, "energy_above_hull_meV_per_atom": 79, "cohesive_energy_eV_per_atom": 7.7, "band_gap_eV": 0.0, "states_at_fermi_level_per_eV_per_atom": 0.57, "unenhanced_sommerfeld_coefficient_mJ_per_K2_per_mol_of_atoms": 1.33, "density_g_per_cm3": 15.12, "volume_Å3_per_atom": 14.45, "magnetic_order": "none", "formation_energy_with_spin_orbit_eV_per_atom": -0.72, "band_gap_with_spin_orbit_eV": 0.0, "states_at_fermi_level_with_spin_orbit_per_eV_per_atom": 0.58, "dimensions_of_bonding": 3, "is_polar": false, "nearest_neighbours_Å": {"Ta–N": 2.16, "Ta–Ru": 2.67}, "neighbours": {"Ta1": "2 N at 2.18 Å (155° apart), 3 Ru (2 at 2.72 and 1 at 3.27 Å) and 10 Ta (4 at 3.00, 2 at 3.08 and 4 at 3.13 Å)", "Ta2": "2 N at 2.16 Å (91° apart), 3 Ru (2 at 2.67 and 1 at 2.84 Å) and 10 Ta at 3.00 to 3.43 Å", "Ru": "9 Ta (8 at 2.67 to 2.84 and 1 at 3.27 Å) and 2 Ru at 3.08 Å", "N": "6 Ta (4 at 2.16 and 2 at 2.18 Å) [NTa₆ octahedron]"}, "lowest_mixture_of_other_formulas": [{"formula": "Ta2N", "space_group": "P-31m", "share_of_atoms": 0.6, "formation_energy_eV_per_atom": -1.035, "structure_is_from": "the Materials Project"}, {"formula": "TaRu", "space_group": "P2/m", "share_of_atoms": 0.4, "formation_energy_eV_per_atom": -0.429, "structure_is_from": "our own calculations"}], "energy_above_that_mixture_meV_per_atom": 79}, "notes_on_the_results": {"notes": ["In a separate calculation of its elastic constants at 0 K, a strain lowered the structure's energy, so it came out mechanically unstable. These values are for it undistorted.", "No lower state came from starting with parallel or opposed spins."]}, "run_times": {"relaxation_and_ground_state": ["The learned potential PET-MAD, first guess at the structure, which DFT may not use (10 atoms): 13 s on 4 vCPUs (AMD EPYC).", "r²SCAN single point, 8 runs (10 atoms): from 10 s (288 k-points, light settings) to 25 s (288 k-points, spin-polarised, light settings) on 4 vCPUs (AMD EPYC), summing to 2.3 min.", "r²SCAN single point, 4 runs (20 atoms, spin-polarised, light settings): from 18 s to 24 s (both of those: 144 k-points) on 16 vCPUs (AMD EPYC), summing to 84 s.", "r²SCAN relaxation, 2 runs (10 atoms): 10 s (288 k-points, 6 steps) and 13 s (648 k-points, 4 steps) on 16 vCPUs (AMD EPYC).", "r²SCAN single point with band energies (10 atoms, 432 k-points, bands at 286 k-points): 14 s on 16 vCPUs (AMD EPYC).", "r²SCAN single point with density of states (10 atoms, 144 k-points, 1,152-point k-mesh for the density of states): 9 s on 16 vCPUs (AMD EPYC).", "r²SCAN+SOC single point with density of states (10 atoms, 144 k-points, 1,152-point k-mesh for the density of states): 21 s on 16 vCPUs (AMD EPYC).", "Together these used 50 vCPU-minutes."]}}